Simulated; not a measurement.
{"formula": "SrCu2S2", "space_group": "I4_1/amd", "property": "refractive index and optical absorption", "method": {"name": "r²SCAN by independent particles, moved to HSE06's gap, without excitons, local fields, phonons or spin–orbit coupling", "program": "dft", "known_error": "In our tests on 54 crystals with direct gaps over 1.2 eV, it missed the refractive index measured below the gap by 3% on average, while Abbe numbers were about a quarter too high, and absorption near the edge was often only half the measured."}, "notes": ["The onsets share the error of HSE06's gap. In our tests on 80 compounds of Cu or Ag, HSE06 missed the measured gap by 0.35 eV on average, and was usually too narrow.", "The remaining notes are on the crystal's structure and ground state.", "r²SCAN puts Cu's and Ag's filled d levels too high, so such a compound's gap is typically 0.6 to 1.1 eV too narrow, and can close."], "caution": "The crystal's structure or ground state is in some doubt; see the notes after the results.", "structure": {"origin_choice": 2, "cell": {"a": 6.073, "c": 11.984}, "sites": [["Sr", "4a", 0, 0.75, 0.125], ["Cu", "8d", 0, 0, 0.5], ["S", "8e", 0, 0.25, 0.1238]], "relaxed_in": "r²SCAN", "starting_structure": "a calculated one, made by putting other elements into a structure from the Materials Project or the Crystallography Open Database and relaxing it with the learned potential PET-OMat"}, "values": {"refractive_index_at_long_wavelengths": 2.3, "electronic_permittivity": 5.28, "refractive_index_at_589_nm": 2.44, "refractive_index_at_589_nm_by_polarisation": {"across c": 2.44, "along c": 2.43}, "birefringence_at_long_wavelengths": 0.006, "birefringence_at_589_nm": 0.008, "abbe_number": 11, "onset_of_direct_absorption_at_1_per_μm_eV": 3.08, "onset_above_band_gap_eV": 0.01, "onset_of_direct_absorption_at_10_per_μm_eV": 3.36, "direct_absorption_at_589_nm_per_μm": 0, "efficiency_of_an_ideal_solar_cell_0.5_μm_thick_by_direct_absorption_percent": 3.6}, "ground_state": {"method": "r²SCAN", "program": "dft", "energy_above_hull_meV_per_atom": 42, "magnetic_order": "none"}, "notes_on_the_results": {"notes": ["Every transition is moved up by 0.95 eV, which makes the least direct gap 3.07 eV, as in HSE06. That is also its band gap.", "The transition across r²SCAN's least direct gap, at Γ, is allowed: its Kane energy 2|p|²/m is 2.85 eV, as a mean over polarisations (4.3 across c and 0.00 along c). That is summed over the 2 transitions within about 0.03 eV of the lowest. Another strong transition lies only 0.08 eV higher, and isn't counted.", "Up to 10 eV, the mean ε₂, smoothed by 0.1 eV, has peaks of 7.4 at 5.1 eV, 6.2 at 7.7 eV and 4.6 at 9.5 eV.", "Sunlight (AM1.5G) offers 1.5 mA/cm² above the band gap of 3.07 eV, of which a film 500 nm thick on a mirror, with no reflection at its front, absorbs 1.4. With only the radiative loss of a perfect absorber with that gap, a film's efficiency would be 3.6%.", "The remaining notes are on the crystal's structure and ground state.", "Another structure of this formula, one built by analogy in space group Pnma, lies 30 meV per atom below the crystal."]}, "run_times": {"this_property": ["HSE06 single point with band energies (10 atoms, 75 k-points, bands at 5 k-points): 36 s on 16 vCPUs (Intel Xeon).", "r²SCAN single point with independent-particle optics (10 atoms, 75 k-points, 112 bands, k·p interpolation between the k-points): 42 s on 4 vCPUs (AMD EPYC).", "r²SCAN single point with independent-particle optics (10 atoms, 75 k-points, 1 k-point for the optics, 28 empty bands): 10 s on 4 vCPUs (AMD EPYC).", "Together these used 13 vCPU-minutes."]}}